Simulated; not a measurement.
{"formula": "FeSe2", "space_group": "Pnnm", "property": "sound speeds, the Debye temperature, and rough estimates of the thermal conductivity", "method": {"name": "Christoffel's equation for sound, starting from the crystal as relaxed in r²SCAN+rVV10", "program": "dft", "run_in": "r²SCAN+rVV10", "by_quantity": ["Debye temperature, longitudinal speed of sound, transverse speed of sound: r²SCAN+rVV10, from the elastic constants"], "in_general": "The elastic constants, from strained cells in the ground state's own method, give the speeds and the Debye temperature. Cahill's model gives the conductivity of a glass, and Slack's formula a rough one for the crystal, with no scattering calculated and the anharmonicity guessed from Poisson's ratio. In our test on 51 measured crystals, with r²SCAN's elastic constants, Slack's was typically off by a factor of 2.6, either way. The ground state's own program gives the stresses. Our own scripts fit the elastic constants to them, and apply the published formulas."}, "structure": {"cell": {"a": 4.766, "b": 5.739, "c": 3.568}, "sites": [["Fe", "2a", 0, 0, 0], ["Se", "4g", 0.2134, 0.3694, 0]], "relaxed_in": "r²SCAN+rVV10", "starting_structure": "a measured one from the Crystallography Open Database"}, "values": {"longitudinal_sound_speed_of_a_polycrystal_in_km/s": 6.09, "shear_sound_speed_of_a_polycrystal_in_km/s": 3.79, "Debye_mean_of_the_sound_speeds_in_km/s": 4.16, "highest_sound_speed_in_any_direction_in_km/s": 6.66, "lowest_sound_speed_in_any_direction_in_km/s": 3.32, "acoustic_impedance_of_a_polycrystal_in_MRayl": 44.3, "Debye_temperature_from_the_elastic_constants_in_K": 489, "least_lattice_thermal_conductivity_at_300_K_by_Cahill's_model_in_W/(m_K)": 1.02, "lattice_thermal_conductivity_at_300_K_by_Slack's_formula_in_W/(m_K)": 47.3}, "notes_on_the_results": {"notes": ["Sound, from the elastic constants by the DFT code's r²SCAN+rVV10: in a polycrystal 6.09 km/s lengthwise and 3.79 in shear, from a bulk modulus of 130 GPa, a shear modulus of 105 GPa and a density of 7.28 g/cm³. Its acoustic impedance is 44.3 MRayl.", "The three waves' speeds in km/s are 5.91, 4.09 and 3.95 along a; 6.66, 4.09 and 3.32 along b; 5.91, 3.95 and 3.32 along c. Over all directions they range from 3.32 to 6.66.", "Debye temperature: 489 K, from a mean speed of 4.16 km/s, which is over the single crystal's directions and weights the slowest waves most.", "Cahill's model gives 1.02 W/(m K) at 300 K for the conductivity that its lattice would have as a glass, which is roughly the least that it could have.", "Slack's formula gives 47 W/(m K) at 300 K, for 6 atoms in the primitive cell and a Grüneisen parameter of 1.22, which is only guessed from Poisson's ratio, 0.18. No scattering of phonons was calculated."]}, "run_times": {"this_calculation": ["r²SCAN+rVV10 relaxation in a fixed cell for the elastic constants, 6 runs (6 atoms, 480 k-points, 3 steps): 14 to 38 s each on 16 vCPUs, summing to 2.5 min."]}}